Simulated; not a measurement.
{"formula": "K2MnP2S6", "space_group": "P2_1/c", "property": "lattice thermal conductivity", "of": {"temperature_K": 600}, "method": {"name": "the phonons' Boltzmann equation with three-phonon, four-phonon and isotope scattering but none by spins, and wave-like tunnelling between branches, on forces from r²SCAN+rVV10", "program": "The DFT code, phono3py 4.13 and FourPhonon 1.3, with our own scripts for the force constants", "known_error": "In our tests near 300 K, some in PBEsol, crystals that were too anharmonic for this method or had imaginary modes came out at 0.3 to 4 times the measured value."}, "notes": ["The crystal is taken as perfectly ordered, and any mixing of its elements on one kind of site, as in a solid solution, would usually lower the conductivity, and greatly if their masses differ widely.", "The forces are those of the antiferromagnetic state that was calculated, at 0 K. Heat that the spins carry is left out, and so is their scattering of phonons. That scattering would lower the lattice's part, above all where the spins are disordered. In our test at 300 K, MnF₂, MnO and MnTe, and NiO and Fe₂O₃ with a U, came out at 0.7 to 1.4 times their measured conductivities, but Cr₂O₃ at 3.4 times.", "An element's sites are numbered in the order in which the structure lists them.", "Wavevectors q are in the reciprocal axes of the conventional cell.", "The remaining notes are on the crystal's structure and ground state.", "Without a U, the gap in r²SCAN+rVV10 of a compound with moments on an open d shell can be several times too narrow.", "r²SCAN+rVV10 can choose the wrong magnetic order, or give one to a crystal that really has none."], "caution": "Some of these results are doubtful; see the notes after them.", "structure": {"cell": {"a": 6.158, "b": 12.076, "c": 8.488, "beta": 122.85}, "sites": [["K", "4e", 0.309, 0.1869, 0.5302], ["Mn", "2a", 0, 0, 0], ["P", "4e", 0.3476, 0.5364, 0.3634], ["S", "4e", 0.0645, 0.0791, 0.7427], ["S", "4e", 0.2145, 0.6701, 0.4305], ["S", "4e", 0.459, 0.0656, 0.263]], "relaxed_in": "r²SCAN+rVV10", "starting_structure": "a calculated one from the Materials Project"}, "values": {"conductivity_W_per_m_K": null}, "ground_state": {"method": "r²SCAN+rVV10", "program": "dft", "energy_above_hull_meV_per_atom": 0, "magnetic_order": "antiferromagnetic"}, "notes_on_the_results": {"notes": ["The conductivity isn't settled, since at 600 K the calculated widths of its phonons are on average 28.5% of their frequencies, counting none as over 100%, and we trust this perturbation theory only up to 8%. Without four-phonon scattering, whose calculated rates are unsure once they are so high, the mean width would be 16.5%. The fitted force constants give no imaginary phonon.", "The solution itself came to 0.38 W/(m K), as a mean over directions. That and the figures below may be far off, and count as no values. In our tests, crystals that were too anharmonic mostly came out at 0.4 to 0.9 times their measured conductivities, but CuI at 4 times. The force constants were fitted to the forces in 36 randomly displaced supercells, with Born charges found by perturbation theory with PBEsol+U, on the crystal as relaxed in that, with a U of 3.9 eV on Mn.", "By direction, the solution came to 0.51 W/(m K) along a, 0.35 along b and 0.36 along c, and its principal values are 0.27, 0.35 and 0.51. The lowest lies 4° from the normal to a and b.", "The heat capacity is 1.65 MJ/(m³ K). In displacements as large as classical thermal motion's, the cubic forces are 25% of the harmonic ones. The strongest bonds set that figure, which says little of a loosely held atom. Over all the modes, most of which carry little heat, the phonons' widths are on average 28.5% of their frequencies, and would be 16.5% without four-phonon scattering. Four-phonon collisions make 44% of the scattering of those that carry the heat.", "Half of the heat is carried by phonons below 44 cm⁻¹, and nine tenths below 598, in a spectrum that reaches 636 and whose widest gap runs from 456 to 552. Half is carried by free paths of over 0.64 nm, in modes that hold 1.5% of the heat capacity. Half is carried by phonons that are faster than 1.6 km/s, and half by those that live longer than 0.41 ps. These medians follow whichever modes still carry the heat, so more scattering can raise them.", "By frequency, in steps of 100 cm⁻¹ from zero, the shares of the heat are 69, 13, 5, 0, 1, 3 and 10%. By branch, counted from the lowest at each wavevector, the first 6 carry 18, 17, 10, 5, 3 and 4%, and the other 60 together 43%.", "These are the 8 modes with the largest shares of the heat on this mesh of 315 wavevectors, each with its number of equivalent wavevectors, its frequency, speed and lifetime, and their joint share: branch 3 at q = (0, 1/5, 0), ×2, 20 cm⁻¹, 3.3 km/s, 5.0 ps, 5.2%; branch 2 at q = (0, 1/5, 0), ×2, 12 cm⁻¹, 2.1 km/s, 7.2 ps, 3.1%; branch 1 at q = (0, 1/5, 1/7), ×4, 15 cm⁻¹, 1.6 km/s, 6.0 ps, 2.8%; branch 2 at q = (1/9, 1/5, −1/7), ×4, 22 cm⁻¹, 2.4 km/s, 2.6 ps, 2.7%; branch 1 at q = (1/9, 0, −1/7), ×2, 13 cm⁻¹, 1.9 km/s, 5.8 ps, 2.3%; branch 2 at q = (0, 1/5, 1/7), ×4, 19 cm⁻¹, 2.2 km/s, 2.3 ps, 2.0%; branch 1 at q = (1/9, 1/5, −1/7), ×4, 16 cm⁻¹, 1.9 km/s, 2.7 ps, 1.9%; branch 1 at q = (0, 1/5, 0), ×2, 11 cm⁻¹, 2.0 km/s, 4.3 ps, 1.6%. The modes nearest Γ also stand for the longer waves that the mesh misses, so their shares, and those of the lowest frequencies, depend on the mesh. The four-phonon rates are sampled at random, so the lifetime and share of a mode that is scattered mostly that way can be far off.", "It would be 29% higher without four-phonon scattering, the same with one isotope of each element, and the same by relaxation times, which treat every collision as resisting the flow. Tunnelling between modes gives 78% of it, or 0.29 W/(m K), which is left out of the shares of the heat above. Our own correction for the longest sound waves, which phono3py's mesh samples poorly, gives 3% of the conductivity. In grains of 100 nm, whose walls scatter every phonon, it is 0.38 W/(m K), or 100% as much. That includes 0.29 W/(m K) of tunnelling, which was calculated again with the walls' scattering added to the modes' widths. Of the heat in those grains, tunnelling aside, half is carried below 46 cm⁻¹ and nine tenths below 601, and the lowest three branches carry 43%. With tunnelling, the conductivity within such a grain is 0.51 W/(m K) along a, 0.35 along b and 0.35 along c. Tunnelling isn't calculated again for the mean values without four-phonon scattering and with one isotope of each element, but is held at 0.29 W/(m K).", "By the fitted force constants, the lowest optical mode at Γ is 33 cm⁻¹, with 87% of its kinetic energy on S (32% on S2 and 28% on S1); and the lowest mode of the waves that double the cell, at q = (1/2, 0, 0), is 15 cm⁻¹, with 60% of its kinetic energy on S (22% on S2 and 19% on S1) and 35% on K. Under 40 cm⁻¹ the fit can be off by tens of cm⁻¹, and can hide a weak instability. A mode can be low because its atoms are heavy, so these shares needn't show which atom is held most loosely.", "At 600 K its phonons are strongly damped. Heat then also shifts their frequencies, which is left out, and can change the value by a third or more.", "In its harmonic spectrum, by frozen waves, a mode at Γ or on the zone's boundary is too soft, beside the calculation's noise, to be sure of its frequency or that it's real."]}, "run_times": {"this_property": ["Drawing of randomly displaced supercells: 2 s on 4 vCPUs (Intel Xeon).", "r²SCAN+rVV10 single point, 40 runs (spin-polarised): from 33 s (132 atoms, 2 k-points) to 5.1 min (220 atoms, 2×2×2 k-mesh) on 16 vCPUs (AMD EPYC), summing to 57 min.", "PBEsol+U single point, 2 runs (44 atoms, spin-polarised): 11 s (12 k-points) and 21 s (45 k-points) on 16 vCPUs (AMD EPYC).", "PBEsol+U relaxation (44 atoms, 12 k-points, spin-polarised, 9 steps): 33 s on 16 vCPUs (AMD EPYC).", "PBEsol+U single point with band energies, 2 runs (44 atoms, 45 k-points, spin-polarised): 54 s (bands at 31 k-points) and 67 s (bands at 40 k-points) on 16 vCPUs (AMD EPYC).", "PBEsol+U DFPT permittivity and Born charges with their ground state (44 atoms, 20 k-points, further k-points of its own for the field's response, spin-polarised): 4.2 min on 16 vCPUs (AMD EPYC).", "phono3py and FourPhonon, phonon Boltzmann transport with three-phonon scattering and randomly sampled four-phonon processes, after a fit of force constants to given forces (22 atoms, 315 three-phonon q-points): 7.7 min on 16 vCPUs (AMD EPYC).", "Together these used 19 vCPU-hours."]}}